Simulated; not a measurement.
{"step": "AlH(CH3)2* + TaBr5* → AlH(CH3)2Br* + TaBr4*", "face": "Al₃Ta(110)", "about": "Part of a network of reactions for the thermal atomic layer deposition of Al3Ta on itself. The slab was cut from the crystal at rev-vdW-DF2's lattice (a = 3.846, c = 8.550 Å), and is 8.1 Å thick, with its lowest 57% of atoms held and Al outermost. In rev-vdW-DF2 it had the lowest surface energy of 23 endings of 9 low-index faces that aren't polar, each in its smallest cell, at chemical potentials midway between those of the film's equilibria with its two neighbouring solids. In rev-vdW-DF2's tests of this slab with Cl, CO and an adatom, a finer k-mesh than the energies' moved an energy of adsorption by up to 0.01 eV (0.7%), a wider cell (where the site was the same) by 0.01 eV (0.6%), and more held layers by 0.04 eV (2.3%), where the percentages are of those energies' mean size.", "method": "Plane-wave PAW DFT in our DFT code. rev-vdW-DF2 made the structures and vibrations, from starts that learned potentials proposed, and r²SCAN+rVV10, optB88-vdW and RPBE are single points on those structures. optB88-vdW is close kin to rev-vdW-DF2, so their agreement shows little, and RPBE has no dispersion, so it binds large fragments too weakly. A star marks what is adsorbed. Each fragment is alone in its cell on a clean face, where a film that grows is crowded and rough. Energies are electronic, with no zero-point energy unless they say so. The slab is Al66Ta18, with its lowest 48 atoms held, in a cell of 1.40 nm² by 25 Å, with a dipole correction. Its k-mesh is 2×2 shifted for structures and 3×3 for energies, which are extrapolated from a Gaussian smearing of 0.2 eV. Each energy had a search for lower electronic states. rev-vdW-DF2's also tested for a magnet, and the other methods have spin only where it found one. Wavenumbers are with the slab held still, so by the reduced mass the stretch of a bond to one of its atoms is too low, by up to about half where that atom is much the lighter. Reactants and products are each at their lowest found, and apart, from runs that aren't among those timed here. For a metal complex that any cycle doses, a whole silane, H2, O2, O3 and N2O, that is only among the forms in which it lands from the gas. Atoms count as bonded within 1.22 times the sum of their covalent radii plus 0.1 Å, and hollows of different stacking aren't told apart.", "search": "The learned potential PET-MAD began 18 scans and 40 guesses with the bonds half made, and refined the lowest, which it also tried at 24 other places. Another learned potential climbed from 32 copies of the lowest tops. DFT tried 2 of the lowest paths, and a lower one may exist. Moves between sites and conformers are taken to be faster than the step. One calculator jumped between all these structures, which is the likely cause of any warning on its trajectory's energy.", "known_errors": ["Against 15 barriers of small molecules on Ru, Rh, Ir and NiAl, derived from measurements (three are those of functionals that match molecular beams, one of them RPBE), the mean absolute error was 0.41 eV (46% of the mean size) in rev-vdW-DF2, 0.50 (55%) in r²SCAN+rVV10, 0.35 (39%) in optB88-vdW and 0.16 (18%) in RPBE. On average rev-vdW-DF2 put the 7 from the gas 0.56 eV (77%) too low, the 5 splittings on the surface 0.29 eV (31%) too low and the 3 recombinations 0.28 eV (22%) too high. In rev-vdW-DF2, 29 differences between them of over 0.2 eV (0.87 on average) were 58% off, and 86% had the right sign. So rev-vdW-DF2 missed our pass mark (0.2 eV and 25%, with differences under 50% off and 85% right in sign). RPBE met it. Trends between faces are barely tested. No measured case had a halogen, a precursor or a large ligand, or was on Mo or a silicide.", "In all 26 whole reactions that were checked against tabulated enthalpies (of metal halides, carbonyls and RuO₄), all four methods put the way from the gaseous precursor to the film too far uphill, by a mean 1.6 to 1.9 eV a molecule (47% to 57% of the mean size). Their spread doesn't show this error, and how it's shared among the steps is unknown.", "A random 162 steps were searched again on PET-MAD alone, about three times as hard and from another seed. In rev-vdW-DF2 its top was over 0.1 eV lower (about 14% of a typical barrier) in 24, and that much higher in 11. Only 10 of the lower ones were converged saddles that lead to the products, and those were at most 0.5 eV lower.", "As a test of the program alone, VASP made r²SCAN+rVV10 single points on the same structures for 1099 steps of smaller fragments without spin. Its barriers differed from our DFT code's by a mean 0.004 eV (0.6% of their mean size), and by at most 0.03."], "outcome": "The top is a saddle that was converged on DFT's forces, with a negative curvature along its mode. DFT relaxations from its two sides gave the structures before and after it. Those could stop at 0.05 eV/Å, so either may be a shelf and no true minimum.", "top_above_the_reactants_eV": {"rev-vdW-DF2": 0.24, "r²SCAN+rVV10": 0.29, "optB88-vdW": 0.2, "RPBE": 0.39, "range": "0.19 eV, 68% of their mean size (0.09 eV without RPBE)"}, "reaction_energy_eV": {"rev-vdW-DF2": -0.93, "r²SCAN+rVV10": -0.62, "optB88-vdW": -1.04, "RPBE": -1.08, "range": "0.46 eV, 50% of their mean size (0.42 eV without RPBE)", "signs": "agree"}, "rates": {"about": "By transition-state theory, at kT/h over the highest in free energy of the top and the two sides, with no tunnelling, diffusion or count of equivalent paths. Where two fragments meet, a constant is per site, and is to be multiplied by both coverages. The adsorbate's atoms vibrate harmonically on a rigid slab, with imaginary modes and those under 50 cm⁻¹ raised to that, which understates the entropy of what is loosely bound.", "°C": [200, 300, 400], "forward": {"rev-vdW-DF2_zero_point_change_to_the_top_eV": 0.0, "rev-vdW-DF2_prefactor_over_the_top_at_300_°C_per_s": "2.6e+12", "log10_rate_constant_per_s": {"rev-vdW-DF2": [9.9, 10.4, 10.7], "r²SCAN+rVV10": [9.3, 9.9, 10.2], "optB88-vdW": [10.2, 10.6, 10.9], "RPBE": [8.3, 9.0, 9.6], "range": [1.9, 1.6, 1.3], "range_without_RPBE": [0.9, 0.7, 0.7]}}, "backward": {"rev-vdW-DF2_zero_point_change_to_the_top_eV": 0.0, "rev-vdW-DF2_prefactor_over_the_top_at_300_°C_per_s": "2.2e+11", "log10_rate_constant_per_s": {"rev-vdW-DF2": [-1.1, 1.1, 2.6], "r²SCAN+rVV10": [1.6, 3.3, 4.5], "optB88-vdW": [-1.9, 0.4, 2.0], "RPBE": [-4.2, -1.5, 0.4], "range": [5.8, 4.8, 4.1], "range_without_RPBE": [3.5, 2.9, 2.5]}}}, "in_rev-vdW-DF2": {"apart": {"AlH(CH3)2*": "Al to 2 Al and 1 Ta; C to 1 Al; H to 1 Al", "TaBr5*": "Ta to 4 Al and 1 Ta; Br to 1 Al (×4)", "AlH(CH3)2Br*": "Br to 1 Al; H to 1 Al", "TaBr4*": "Ta to 4 Al and 1 Ta; Br to 1 Al (×4)"}, "along_the_path": {"before": {"eV_against_the_top_on_the_structures_mesh": -0.12, "parting_Ta11–Br12_Å": 2.84, "forming_Al1–Br12_Å": 3.89, "bonded": "Al to 2 Al and 1 Ta; C to 1 Al; H to 1 Al; Ta to 3 Al and 1 Ta; Br to 2 Al (×2); Br to 1 Al (×2)"}, "top": {"eV_against_the_top_on_the_structures_mesh": 0.0, "parting_Ta11–Br12_Å": 3.54, "forming_Al1–Br12_Å": 3.39, "bonded": "Al to 2 Al and 1 Ta; C to 1 Al; H to 1 Al; Ta to 4 Al and 1 Ta; Br to 2 Al (×2); Br to 1 Al (×2)"}, "after": {"eV_against_the_top_on_the_structures_mesh": -0.86, "parting_Ta11–Br12_Å": 4.31, "forming_Al1–Br12_Å": 2.73, "bonded": "Al to 2 Al and 1 Ta; C to 1 Al; H to 1 Al; Ta to 5 Al and 1 Ta; Br to 1 Al (×3); Br to 2 Al"}}, "at_the_top": {"bonds_to_the_slab_Å": {"Al1–Al(s)": [2.64, 2.65], "Al1–Ta(s)": [2.83], "C6–Al(s)": [2.16], "H10–Al(s)": [1.69], "Ta11–Al(s)": [2.78, 2.85, 2.96, 3.38], "Ta11–Ta(s)": [3.49], "Br12–Al(s)": [2.5, 2.78], "Br14–Al(s)": [2.61, 2.66], "Br15–Al(s)": [2.46], "Br16–Al(s)": [2.48]}, "own_bonds_Å": {"Al1–C2": 1.97, "Al1–C6": 2.24, "Al1–H10": 1.82, "Ta11–Br13": 2.52, "Ta11–Br14": 2.89, "Ta11–Br15": 2.74, "Ta11–Br16": 2.7}, "bader_charge_e": -3.16, "bader_charges_e": {"Al1": 1.55, "C2": -0.7, "C6": -0.89, "Ta11": 0.96, "Br12": -0.76, "Br13": -0.49, "Br14": -0.72, "Br15": -0.68, "Br16": -0.67}, "work_function_eV": {"clean": 4.01, "with_it": 4.76}, "d_band_centre_of_the_bonded_atoms_when_clean_eV": 0.47, "moment_of_the_cell_μB": 1.03, "largest_move_of_a_slab_atom_Å": 0.16, "wavenumbers_cm-1": "36i 29 36 38 45 62 73 78 80 88 90 100 103 128 135 139 143 147 149 156 159 164 177 193 212 222 276 388 541 582 616 651 662 678 1090 1180 1208 1373 1384 1394 1399 1477 2903 2921 2947 2992 3006 3007", "structure_Å": "Al1 0.00 0.00 1.53; C2 0.72 1.04 3.05; H3 1.82 1.01 3.00; H4 0.43 0.61 4.03; H5 0.41 2.09 3.05; C6 -1.51 -1.48 2.29; H7 -0.84 -1.27 3.15; H8 -2.49 -1.05 2.55; H9 -1.58 -2.58 2.33; H10 1.13 -1.42 1.71; Ta11 -4.70 4.88 1.71; Br12 -2.56 2.12 2.24; Br13 -4.07 4.65 4.14; Br14 -2.84 7.03 2.23; Br15 -6.56 3.05 2.53; Br16 -6.61 6.57 2.60; Ta(s) -0.10 0.48 -1.25; Al(s) 1.36 -1.71 0.06; Al(s) -1.54 -1.64 0.14; Ta(s) -2.86 4.78 -1.25; Al(s) -5.61 4.78 -1.10; Al(s) -4.22 6.99 -0.04; Al(s) -4.19 2.62 0.05; Al(s) -6.89 6.94 0.16; Al(s) -1.44 2.62 0.06; Al(s) -1.44 6.93 0.04; Al(s) -6.91 2.63 0.14"}}, "notes": ["Past the top further bonds part, to give AlH(CH3)2Br* + TaBr3* + Br*, so the path doesn't end at the equation's products, and any backward rate follows only from detailed balance."], "run_times": ["a search for a fragment's poses with the learned potential PET-MAD (94 atoms): 1,021 s on 16 vCPUs (Intel Xeon).", "a search for a step's saddles with the learned potential PET-MAD (100 atoms): 2,731 s on 16 vCPUs (AMD EPYC).", "rev-vdW-DF2 search for a saddle and its ends in our DFT code, with the learned potential PET-MAD choosing the steps (100 atoms): 2,236 s on 16 vCPUs (AMD EPYC).", "rev-vdW-DF2 relaxation of a slab in our DFT code (84 atoms): 35 s on 16 vCPUs (AMD EPYC).", "rev-vdW-DF2 single point on a slab in our DFT code, with a search for lower electronic states, 3 runs (84 to 100 atoms): 18 to 252 s each on 16 vCPUs (AMD EPYC).", "r²SCAN+rVV10 single point on a slab in our DFT code, with a search for lower electronic states, 2 runs (84 to 100 atoms): 126 to 420 s each on 16 vCPUs (AMD EPYC, Intel Xeon).", "optB88-vdW single point on a slab in our DFT code, with a search for lower electronic states, 2 runs (84 to 100 atoms): 29 to 755 s each on 16 vCPUs (AMD EPYC, Intel Xeon).", "RPBE single point on a slab in our DFT code, with a search for lower electronic states, 2 runs (84 to 100 atoms): 28 to 231 s each on 16 vCPUs (AMD EPYC, Intel Xeon).", "searches for saddles and their ends with a learned potential, and not DFT (100 atoms): 41 s on one shared H100.", "rev-vdW-DF2 force constants of an adsorbate by finite differences in our DFT code, 3 runs (100 atoms): 604 to 1,252 s each on 16 vCPUs (AMD EPYC, Intel Xeon)."]}